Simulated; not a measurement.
{"series": "Guests put into the same voids of amorphous Ti₄₂Si₈N₅₀, in which only the guest changes", "guest": "Al", "host": "amorphous Ti₄₂Si₈N₅₀", "what": "One extra Al atom, put in turn into each cell's roomiest void and the roomiest that lies 4.5 Å or more from that, and the lowest way that was found out of the place in which it comes to rest. That can be the site of a host atom, which it has pushed away. These are single hops, often uphill or with neighbours moving too, and not a path across the film.", "method": "Plane-wave PAW DFT in our DFT code, in neutral cells at the host's own lattice, with a Gaussian smearing of 0.1 eV and no vibrational terms. r²SCAN relaxed the atoms to about 0.025 eV/Å, and ran climbing-image elastic bands to 0.06, at the one k-point (¼, ¼, ¼) and without the program's default test that a top has only one unstable direction. Its energies are single points with a search for lower electronic states, on a shifted 2×2×2 mesh, with a smooth cutoff centred on 510 eV, and are extrapolated to no smearing. PBEsol and RPBE have the same structures, scaled to the host's volume in that functional, with no relaxation or search of their own, so a very low barrier can come out negative. They start from r²SCAN's state, or for a foreign guest from V to Ni afresh, with a moment on it.", "search": "The learned potential PET-MAD-S 1.6 let the guest fall, up to six times, to any lower state that it found within 2 Å or behind a barrier under 0.3 eV. It then pulled it in up to 16 directions until it rested in a well 2 Å or more away, and relaxed up to six of those paths. r²SCAN ran up to four of the lowest. From r²SCAN's start, another learned potential then made bands to up to 32 points around the guest, and r²SCAN ran up to three of the lowest. Where r²SCAN met a lower start, both searches proposed again from there, for up to six rounds in all. r²SCAN's lowest band from the last start that moves the guest 1.8 Å or more is given, with any that ends in a well preferred.", "definitions": "The solution energy is the cell's with the guest, less the host's and that of an atom of the guest's element. Where the host relaxed to a lower state once the guest was taken out, that state is the reference (host_settled_by_eV). The barrier is the path's top over its start, and the top over the element is the sum of those two. Any settling of the glass along the path counts in its top and end. An element's reference is its crystal, relaxed in each functional: face-centred cubic Al. A rate is (kT/h) exp(−barrier/kT), with that prefactor assumed, for a guest that is already at the start. It ignores the hop back, and so is no rate of diffusion. Neighbours lie within 0.45 Å of the sum of the two covalent radii. Charges and volumes are Bader's, and are null where the program warned of unstable basins at or beside the guest, and for Be, whose charges proved erratic. Moments are Hirshfeld's, and in a host that is otherwise no magnet a small one on the cell alone may be an artefact. atoms_near lists those within 3.6 Å of the guest, by their x, y and z from it in Å. band is at the one k-point, and gives each image's distance of the guest from its start in Å, and its energy in eV. Of the other bands, an unfinished one was usually stopped as too high, so its top is no saddle, and one to no well ends under 0.05 eV below its top. band's_warnings are the program's own codes. estimated_change_at_a_relaxed_volume_eV comes from the pressures and the bulk modulus, and isn't included in any value.", "lab_check": "This missed its check. It rests on three loose measurements of Cu's activation energy, with a mark of 25% on average. The last probably includes the energy of solution, and our mean top over the element is 58% under it. We found no value that we could use for amorphous Ta–N, Ta–Si–N, Ti–Si–N, W–N or a carbide. In 32 scored cases in metallic glasses the same barrier was on average 53% off, and too low in all. So these single hops' barriers and rates shouldn't be taken for those of long-range diffusion. No solution energy was checked.", "known_errors": "Sites differ, so in nitrides and carbides a case's mean solution energy has a standard error of about 0.24 eV (34% of its typical size), and its mean barrier one of 0.23 eV (18%). In other hosts those are 0.16 eV (26%) and 0.18 eV (16%). A missed path leaves a barrier too high, and a missed site leaves a solution energy too high and usually its barrier too low. A settling of the glass that no run exposed counts as binding, and leaves a solution energy too low. The later rounds of the search lowered the first round's top by over 0.1 eV in 161 of 791 voids. In 5% of hops the motion across the top is chiefly the host's, so the barrier of the guest's own step may differ. In 15 cases, a search twice as hard from another seed moved 90 solution energies by a mean of 0.24 eV (31% of their mean size): 22 down and 14 up by over 0.1 eV, and at worst by 2.0. It moved 88 barriers by a mean of 0.29 eV (22% of their mean size): 22 down and 24 up by over 0.1 eV, and at worst by 2.5. It moved those 15 cases' mean barriers by a mean of 0.16 eV (12% of their mean size). Going from the one k-point to the mesh moved 1309 barriers of voids and vacancies by a mean of 0.05 eV (5% of their mean size), and a 3×3×3 mesh then moved 16 voids' barriers by a mean of 0.02 eV (1% of their mean size). VASP's r²SCAN, on the same structures, differed from 23 barriers by a mean of 0.005 eV (0.5% of their mean size). The test of a top's order left 13 voids' barriers unchanged, 12 of them in metallic glasses. Three more, in trial cells of nitrides, gave no comparison, as the repeat found a lower start. No larger cell was tried.", "the_host": {"cells": "3 periodic cells with no surface, chosen from four or five for a low energy and no strong Bragg peak, though so small a cell can be partly ordered or demixed. Learned potentials quenched them from the melt (NEP89, under 1 GPa, at about 100 and 400 K/ps; PET-MAD-S 1.6 at about 200 K/ps), with springs to keep hot anions from pairing. The learned PET-MAD-S 1.6 annealed each briefly and kept whichever of 560 or more local disturbances, swaps of unlike atoms among them, lowered it, and r²SCAN relaxed it to about zero stress. Such a glass can still settle further, and a deposited film can be more porous, less pure or crystalline.", "atoms_in_a_cell": {"N": 60, "Si": 10, "Ti": 50}, "in_r²SCAN_without_spin": {"density_g_cm3": 4.37, "one_cell's_rough_bulk_modulus_GPa": 180, "states_at_the_Fermi_level_per_eV_and_atom": 0.34, "mean_Bader_charges_e": {"N": -1.82, "Si": 1.97, "Ti": 1.79}}}, "over_the_voids": {"solution_energy_eV": {"count": 6, "mean": {"r²SCAN": -0.35, "RPBE": -0.08}, "r²SCAN's_range": [-1.45, 0.42], "r²SCAN's_standard_error": 0.25, "methods'_agreement_beyond_0.05_eV": {"on_each_member's_sign": {"agree": 3, "disagree": 2, "too_close_to_tell": 1}, "on_each_pair's_order": {"agree": 14, "disagree": 1}}}, "barrier_eV": {"count": 6, "mean": {"PBEsol": 1.25, "RPBE": 1.3}, "r²SCAN's_standard_error": 0.26, "methods'_agreement_beyond_0.05_eV": {"on_each_member's_sign": {"agree": 6, "disagree": 0}, "on_each_pair's_order": {"agree": 14, "disagree": 0, "too_close_to_tell": 1}}}, "top_over_the_element_eV": {"count": 6, "mean": {"PBEsol": 0.67, "RPBE": 1.23}, "r²SCAN's_range": [0.53, 1.91], "r²SCAN's_standard_error": 0.23, "methods'_agreement_beyond_0.05_eV": {"on_each_member's_sign": {"agree": 6, "disagree": 0}, "on_each_pair's_order": {"agree": 12, "disagree": 2, "too_close_to_tell": 1}}}}, "voids": [{"cell": 1, "solution_energy_eV": {"r²SCAN": 0.42, "PBEsol": 0.1, "RPBE": 0.59}, "barrier_eV": {"r²SCAN": 1.49, "PBEsol": 1.38, "RPBE": 1.29}, "top_over_the_element_eV": {"r²SCAN": 1.91, "PBEsol": 1.48, "RPBE": 1.88}, "end_over_start_eV": {"r²SCAN": 1.18, "PBEsol": 1.12, "RPBE": 0.99}, "log10_of_the_hop's_rate_per_s": {"100 °C": {"r²SCAN": -7.3, "PBEsol": -5.8, "RPBE": -4.6, "spread": 2.7}, "400 °C": {"r²SCAN": 2.0, "PBEsol": 2.8, "RPBE": 3.5, "spread": 1.5}}, "in_r²SCAN": {"start's_distance_from_the_void_Å": 1.2, "at_the_start": {"neighbours": {"N": {"count": 4, "shortest_Å": 1.89, "mean_Å": 1.98}, "Si": {"count": 1, "shortest_Å": 2.66, "mean_Å": 2.66}, "Ti": {"count": 5, "shortest_Å": 2.74, "mean_Å": 2.94}}, "charge_e": 2.48, "volume_Å³": 4.3, "moment_μB": 0.0, "atoms_near": "N -0.76 1.73 0.09; N -1.10 -1.04 1.23; N 0.71 -1.56 -1.06; N 1.87 0.76 -0.42; N -1.86 -0.55 -1.63; Si 2.09 -0.56 -1.54; Ti -0.73 -2.64 0.05; Ti -1.74 0.94 2.00; Ti -2.45 1.45 -0.94; Ti 0.98 2.86 0.00; Ti -0.36 -0.80 -2.99; Ti -3.10 -1.12 0.00; N -0.08 1.37 3.03; Si 3.05 1.10 0.87"}, "host_atoms_displaced_over_1_Å_at_the_start": {}, "rise_in_the_cell's_pressure_on_insertion_GPa": 0.68, "estimated_change_at_a_relaxed_volume_eV": {"solution_energy": -0.01, "barrier": -0.03}, "at_the_top": {"neighbours": {"N": {"count": 4, "shortest_Å": 1.83, "mean_Å": 1.96}, "Si": {"count": 2, "shortest_Å": 2.45, "mean_Å": 2.48}, "Ti": {"count": 5, "shortest_Å": 2.53, "mean_Å": 2.96}}, "charge_e": 2.44, "volume_Å³": 4.3, "moment_μB": 0.0, "cell's_moment_μB": 0.6}, "moving_most_across_the_top": "the guest", "at_the_end": {"neighbours": {"N": {"count": 4, "shortest_Å": 1.85, "mean_Å": 2.01}, "Si": {"count": 2, "shortest_Å": 2.44, "mean_Å": 2.55}, "Ti": {"count": 5, "shortest_Å": 2.55, "mean_Å": 2.72}}, "charge_e": 1.94, "volume_Å³": 6.0, "moment_μB": 0.0}, "jump_Å": 2.59, "neighbours_left_behind": 7, "other_atoms_that_moved_over_1_Å": [], "band": [[0.0, 0.0], [0.4, 0.28], [0.9, 0.23], [1.0, 0.27], [1.1, 0.44], [1.2, 0.71], [1.7, 1.3], [2.1, 1.55], [2.6, 1.19]], "other_bands'_tops_eV": ["1.55", "1.91", "1.92", "2.11 (unfinished)", "2.13 (unfinished)"], "moved_with_spin": false, "rise_in_the_cell's_pressure_from_start_to_top_GPa": 0.69}}, {"cell": 1, "solution_energy_eV": {"r²SCAN": -0.53, "PBEsol": -0.79, "RPBE": -0.21}, "barrier_eV": {"r²SCAN": 1.82, "PBEsol": 1.57, "RPBE": 1.76}, "top_over_the_element_eV": {"r²SCAN": 1.29, "PBEsol": 0.78, "RPBE": 1.55}, "end_over_start_eV": {"r²SCAN": 1.29, "PBEsol": 0.98, "RPBE": 1.38}, "log10_of_the_hop's_rate_per_s": {"100 °C": {"r²SCAN": -11.6, "PBEsol": -8.4, "RPBE": -10.9, "spread": 3.2}, "400 °C": {"r²SCAN": -0.4, "PBEsol": 1.4, "RPBE": 0.0, "spread": 1.8}}, "in_r²SCAN": {"start's_distance_from_the_void_Å": 0.5, "at_the_start": {"neighbours": {"N": {"count": 5, "shortest_Å": 1.9, "mean_Å": 2.06}, "Ti": {"count": 4, "shortest_Å": 2.84, "mean_Å": 2.91}}, "charge_e": 2.44, "volume_Å³": 4.3, "moment_μB": 0.0, "atoms_near": "N 1.03 0.82 -1.36; N 0.07 -1.98 -0.19; N 0.84 0.50 1.74; N -1.79 -0.05 -1.06; N -0.59 2.23 0.47; Si 2.54 0.07 -1.16; Ti -1.49 -1.89 -1.51; Ti -1.40 1.21 2.21; Ti -0.50 0.62 -2.82; Ti -2.24 1.90 -0.57; N 2.55 -1.66 -1.08; Si 2.61 0.75 1.84; Ti 0.43 3.07 -1.10; Ti 0.97 2.74 1.56; Ti 1.88 -2.67 0.66; N 3.41 0.34 0.39; Ti -0.96 -3.14 1.18; N -3.08 1.12 1.21; N -0.16 -1.48 -3.17; Ti -3.48 -0.64 0.40; N 0.78 -2.50 2.43"}, "host_atoms_displaced_over_1_Å_at_the_start": {}, "rise_in_the_cell's_pressure_on_insertion_GPa": -0.05, "estimated_change_at_a_relaxed_volume_eV": {"solution_energy": 0.0, "barrier": 0.0}, "at_the_top": {"neighbours": {"N": {"count": 2, "shortest_Å": 1.87, "mean_Å": 1.92}, "Ti": {"count": 5, "shortest_Å": 2.57, "mean_Å": 2.84}}, "charge_e": 1.48, "volume_Å³": 10.5, "moment_μB": 0.0, "cell's_moment_μB": 0.6, "atoms_near": "N 0.72 -1.64 -0.54; N -1.06 0.55 -1.57; Ti -0.51 1.76 1.79; Ti -0.86 -1.34 -2.01; N -2.02 -1.66 -0.29; Ti -2.93 0.01 0.21; N 1.70 -1.45 1.98; N 1.63 1.57 1.96; N 0.14 3.04 0.21; Ti -1.48 2.53 -0.87; N -2.35 1.77 0.86; Ti 0.39 -2.83 1.14; N 1.80 1.78 -1.92; Ti 2.80 -1.69 0.10; Si -0.97 -0.53 3.15; Ti 0.22 1.34 -3.05; N -0.98 -2.17 2.53"}, "moving_most_across_the_top": "the guest", "at_the_end": {"neighbours": {"N": {"count": 4, "shortest_Å": 1.96, "mean_Å": 2.05}, "Si": {"count": 1, "shortest_Å": 2.62, "mean_Å": 2.62}, "Ti": {"count": 7, "shortest_Å": 2.78, "mean_Å": 2.94}}, "charge_e": 1.97, "volume_Å³": 7.9, "moment_μB": 0.1, "cell's_moment_μB": 0.1}, "jump_Å": 2.39, "neighbours_left_behind": 6, "other_atoms_that_moved_over_1_Å": ["Ti 1.8", "Si 1.1"], "band": [[0.0, 0.0], [0.0, 0.15], [0.1, 0.54], [0.1, 1.1], [0.3, 1.52], [1.0, 1.92], [1.6, 1.85], [1.9, 1.89], [2.2, 1.85], [2.4, 1.65], [2.4, 1.34]], "other_bands'_tops_eV": ["2.08", "2.53 (unfinished)", "2.61 (unfinished)", "2.74 (unfinished)", "2.78 (unfinished)"], "moved_with_spin": false, "rise_in_the_cell's_pressure_from_start_to_top_GPa": -0.22}}, {"cell": 2, "solution_energy_eV": {"r²SCAN": -1.45, "PBEsol": -1.59, "RPBE": -1.19}, "barrier_eV": {"PBEsol": 1.76, "RPBE": 1.92}, "top_over_the_element_eV": {"PBEsol": 0.16, "RPBE": 0.73}, "end_over_start_eV": {"PBEsol": 1.59, "RPBE": 1.78}, "log10_of_the_hop's_rate_per_s": {"100 °C": {"r²SCAN": -17.5, "PBEsol": -10.8, "RPBE": -13.0, "spread": 6.7}, "400 °C": {"r²SCAN": -3.7, "PBEsol": 0.0, "RPBE": -1.2, "spread": 3.7}}, "host_settled_by_eV": {"r²SCAN": 0.22}, "in_r²SCAN": {"start's_distance_from_the_void_Å": 1.1, "at_the_start": {"neighbours": {"N": {"count": 2, "shortest_Å": 1.88, "mean_Å": 1.9}, "Si": {"count": 2, "shortest_Å": 2.39, "mean_Å": 2.54}, "Ti": {"count": 2, "shortest_Å": 2.52, "mean_Å": 2.89}}, "charge_e": 2.1, "volume_Å³": 6.9, "moment_μB": 0.0, "atoms_near": "N 0.91 -1.53 0.61; N -1.27 -0.68 -1.27; Si 1.19 1.68 -1.21; Ti -1.26 -2.15 0.42; Si -1.96 0.42 1.81; N -0.28 2.26 -1.95; N 1.66 2.78 -0.02; Ti -1.73 0.98 -2.57; Ti 2.92 -0.94 1.14; Si -3.11 1.42 0.06; Ti -0.77 -2.09 -2.60; N 2.53 0.60 2.32; Ti 1.36 -3.15 -0.64; N 1.22 -2.18 -2.53"}, "host_atoms_displaced_over_1_Å_at_the_start": {"Ti": 1}, "rise_in_the_cell's_pressure_on_insertion_GPa": 0.74, "estimated_change_at_a_relaxed_volume_eV": {"solution_energy": -0.01, "barrier": 0.01}, "at_the_top": {"neighbours": {"N": {"count": 2, "shortest_Å": 1.9, "mean_Å": 2.06}, "Si": {"count": 3, "shortest_Å": 2.53, "mean_Å": 2.58}, "Ti": {"count": 4, "shortest_Å": 2.77, "mean_Å": 2.97}}, "charge_e": 2.05, "volume_Å³": 6.9, "moment_μB": 0.0, "atoms_near": "N -0.30 -1.39 -1.26; N 0.70 1.25 -1.69; N -0.87 2.30 0.52; Si -0.07 -0.50 2.48; Si -2.36 -0.32 1.00; Si 2.29 0.72 -1.03; Ti -0.76 0.22 -2.66; Ti -0.10 -2.82 0.39; Ti 1.05 2.68 1.16; Ti -0.49 2.82 -1.29; N 1.99 -2.40 0.63; Ti -2.27 -1.98 -1.42; N 2.71 1.97 0.06"}, "moving_most_across_the_top": "the guest", "at_the_end": {"neighbours": {"N": {"count": 2, "shortest_Å": 1.94, "mean_Å": 1.96}, "Si": {"count": 2, "shortest_Å": 2.38, "mean_Å": 2.45}, "Ti": {"count": 5, "shortest_Å": 2.96, "mean_Å": 3.08}}, "charge_e": 2.17, "volume_Å³": 6.4, "moment_μB": 0.0}, "jump_Å": 1.95, "neighbours_left_behind": 2, "other_atoms_that_moved_over_1_Å": ["Si 1.7", "Si 1.1"], "band": [[0.0, 0.0], [0.0, 0.59], [0.1, 1.08], [0.1, 1.08], [0.2, 0.91], [0.3, 0.87], [0.1, 1.07], [0.6, 1.88], [1.3, 2.18], [1.7, 2.11], [1.9, 2.04]], "other_bands'_tops_eV": ["2.46", "2.39 (unfinished)", "2.71 (unfinished)", "2.64 (unfinished)"], "moved_with_spin": false, "rise_in_the_cell's_pressure_from_start_to_top_GPa": -0.44}}, {"cell": 2, "took_the_site_of_a_host_atom": "Si", "solution_energy_eV": {"r²SCAN": -0.25, "PBEsol": -0.38, "RPBE": 0.02}, "barrier_eV": {"r²SCAN": 1.8, "PBEsol": 1.56, "RPBE": 1.6}, "top_over_the_element_eV": {"r²SCAN": 1.55, "PBEsol": 1.18, "RPBE": 1.62}, "end_over_start_eV": {"r²SCAN": 1.08, "PBEsol": 0.73, "RPBE": 0.87}, "log10_of_the_hop's_rate_per_s": {"100 °C": {"r²SCAN": -11.4, "PBEsol": -8.1, "RPBE": -8.7, "spread": 3.3}, "400 °C": {"r²SCAN": -0.3, "PBEsol": 1.5, "RPBE": 1.2, "spread": 1.8}}, "in_r²SCAN": {"start's_distance_from_the_void_Å": 2.7, "at_the_start": {"neighbours": {"N": {"count": 3, "shortest_Å": 1.8, "mean_Å": 1.83}, "Si": {"count": 1, "shortest_Å": 2.54, "mean_Å": 2.54}, "Ti": {"count": 2, "shortest_Å": 2.83, "mean_Å": 2.9}}, "charge_e": 2.45, "volume_Å³": 4.2, "moment_μB": 0.0}, "host_atoms_displaced_over_1_Å_at_the_start": {"N": 1, "Si": 1}, "rise_in_the_cell's_pressure_on_insertion_GPa": 0.33, "estimated_change_at_a_relaxed_volume_eV": {"solution_energy": 0.0, "barrier": 0.0}, "at_the_top": {"neighbours": {"N": {"count": 2, "shortest_Å": 1.77, "mean_Å": 1.77}, "Si": {"count": 1, "shortest_Å": 2.53, "mean_Å": 2.53}, "Ti": {"count": 3, "shortest_Å": 2.54, "mean_Å": 2.98}}, "charge_e": 2.37, "volume_Å³": 4.8, "moment_μB": 0.0, "atoms_near": "N 0.82 -0.37 1.52; N -1.65 0.56 -0.36; N 0.64 1.82 -1.52; Si 0.79 -1.93 -1.42; Ti -0.75 0.44 -2.38; Si 2.57 -0.37 1.23; N -0.02 2.63 1.32; N -1.06 -2.75 0.83; N 2.88 1.15 0.48; Ti -0.10 1.40 2.88; Ti -2.08 2.28 0.85; N -2.03 1.02 2.48; Si 0.99 -1.35 2.94; Ti 0.22 3.38 -0.45; Ti -3.43 0.33 -1.00"}, "moving_most_across_the_top": "the guest", "at_the_end": {"neighbours": {"N": {"count": 4, "shortest_Å": 1.86, "mean_Å": 1.91}, "Ti": {"count": 6, "shortest_Å": 2.6, "mean_Å": 2.94}}, "charge_e": 2.5, "volume_Å³": 3.7, "moment_μB": 0.0}, "jump_Å": 1.99, "neighbours_left_behind": 3, "other_atoms_that_moved_over_1_Å": [], "band": [[0.0, 0.0], [0.4, 0.59], [1.1, 1.75], [1.6, 1.49], [1.9, 1.24], [2.0, 1.15], [2.0, 1.06]], "other_bands'_tops_eV": ["3.22 (unfinished)", "3.71 (unfinished)"], "moved_with_spin": false, "rise_in_the_cell's_pressure_from_start_to_top_GPa": -0.05}}, {"cell": 3, "solution_energy_eV": {"PBEsol": -0.22, "RPBE": 0.21}, "barrier_eV": {"PBEsol": 0.5}, "top_over_the_element_eV": {"PBEsol": 0.28, "RPBE": 0.79}, "end_over_start_eV": {"PBEsol": 0.41, "RPBE": 0.5}, "log10_of_the_hop's_rate_per_s": {"100 °C": {"r²SCAN": 4.1, "PBEsol": 6.2, "RPBE": 5.1, "spread": 2.1}, "400 °C": {"r²SCAN": 8.3, "PBEsol": 9.4, "RPBE": 8.8, "spread": 1.1}}, "in_r²SCAN": {"start's_distance_from_the_void_Å": 1.7, "at_the_start": {"neighbours": {"N": {"count": 4, "shortest_Å": 1.82, "mean_Å": 1.91}, "Ti": {"count": 7, "shortest_Å": 2.63, "mean_Å": 2.79}}, "charge_e": 2.3, "volume_Å³": 4.3, "moment_μB": 0.0, "cell's_moment_μB": 0.8}, "host_atoms_displaced_over_1_Å_at_the_start": {}, "rise_in_the_cell's_pressure_on_insertion_GPa": 0.36, "estimated_change_at_a_relaxed_volume_eV": {"solution_energy": 0.0, "barrier": 0.0}, "at_the_top": {"neighbours": {"N": {"count": 3, "shortest_Å": 1.88, "mean_Å": 2.07}, "Ti": {"count": 6, "shortest_Å": 2.65, "mean_Å": 2.87}}, "charge_e": 1.64, "volume_Å³": 8.7, "moment_μB": 0.0, "atoms_near": "N 1.72 -0.30 -0.69; N 0.40 1.16 1.58; N -2.23 0.66 -0.05; N -0.54 1.71 -1.72; N 0.25 -1.57 2.08; Ti -2.30 -1.22 -0.51; Ti 2.46 1.18 0.65; Ti 0.57 -1.78 -2.10; Si 0.11 -0.05 2.81; Ti 1.34 1.21 -2.23; Ti -1.84 1.47 1.77; Ti 0.23 3.11 -0.26; Ti 0.09 -3.11 0.97; N -1.55 -1.67 -2.34; N 2.21 2.58 -0.80; N -2.57 -2.07 1.18; N -1.57 -0.12 3.19"}, "moving_most_across_the_top": "the guest", "at_the_end": {"neighbours": {"N": {"count": 4, "shortest_Å": 1.92, "mean_Å": 2.02}, "Ti": {"count": 7, "shortest_Å": 2.64, "mean_Å": 2.88}}, "charge_e": 1.9, "volume_Å³": 7.5, "moment_μB": 0.0}, "jump_Å": 2.49, "neighbours_left_behind": 8, "other_atoms_that_moved_over_1_Å": [], "band": [[0.0, 0.0], [0.0, 0.3], [0.7, 0.56], [1.3, 0.37], [1.5, 0.28], [2.1, 0.7], [2.5, 0.59]], "other_bands'_tops_eV": ["0.70", "1.76 (unfinished)", "3.78 (unfinished)"], "moved_with_spin": false, "rise_in_the_cell's_pressure_from_start_to_top_GPa": -0.28}}, {"cell": 3, "solution_energy_eV": {"r²SCAN": -0.21, "PBEsol": -0.59, "RPBE": 0.13}, "barrier_eV": {"r²SCAN": 0.75, "PBEsol": 0.75, "RPBE": 0.67}, "top_over_the_element_eV": {"r²SCAN": 0.53, "PBEsol": 0.15}, "end_over_start_eV": {"r²SCAN": 0.12, "PBEsol": 0.05, "RPBE": 0.05}, "log10_of_the_hop's_rate_per_s": {"100 °C": {"r²SCAN": 2.8, "PBEsol": 2.8, "RPBE": 3.8, "spread": 1.0}, "400 °C": {"r²SCAN": 7.6, "PBEsol": 7.6, "RPBE": 8.1, "spread": 0.5}}, "host_settled_by_eV": {"r²SCAN": 0.02}, "in_r²SCAN": {"start's_distance_from_the_void_Å": 3.0, "at_the_start": {"neighbours": {"N": {"count": 4, "shortest_Å": 1.86, "mean_Å": 1.92}, "Si": {"count": 1, "shortest_Å": 2.55, "mean_Å": 2.55}, "Ti": {"count": 5, "shortest_Å": 2.72, "mean_Å": 3.01}}, "charge_e": 2.47, "volume_Å³": 4.1, "moment_μB": 0.0, "atoms_near": "N 0.60 1.29 1.19; N 0.18 -1.84 0.40; N -1.94 0.21 -0.14; N 0.19 1.21 -1.58; Si -1.48 1.61 -1.31; Ti -1.80 -1.60 1.26; N -1.13 -0.27 2.75; Ti 2.54 0.83 1.38; Ti 2.09 0.68 -2.10; Ti 0.84 2.93 -0.04; N 2.28 -1.13 -1.70; Ti 0.26 1.15 3.02; Ti 2.21 -2.39 -0.14; Ti -2.59 -1.07 -1.68; N -1.37 2.99 -0.21; N 2.58 2.06 -0.43; N 3.03 -0.98 1.21; Ti -0.49 -3.36 -1.08"}, "host_atoms_displaced_over_1_Å_at_the_start": {"Ti": 1}, "rise_in_the_cell's_pressure_on_insertion_GPa": -0.57, "estimated_change_at_a_relaxed_volume_eV": {"solution_energy": -0.01, "barrier": 0.01}, "at_the_top": {"neighbours": {"N": {"count": 4, "shortest_Å": 1.81, "mean_Å": 1.99}, "Ti": {"count": 5, "shortest_Å": 2.57, "mean_Å": 2.84}}, "charge_e": 2.46, "volume_Å³": 4.3, "moment_μB": 0.0}, "moving_most_across_the_top": "the guest", "at_the_end": {"neighbours": {"N": {"count": 4, "shortest_Å": 1.88, "mean_Å": 1.9}, "Ti": {"count": 7, "shortest_Å": 2.65, "mean_Å": 2.76}}, "charge_e": 2.45, "volume_Å³": 3.9, "moment_μB": 0.0, "cell's_moment_μB": 0.5}, "jump_Å": 2.45, "neighbours_left_behind": 6, "other_atoms_that_moved_over_1_Å": [], "band": [[0.0, 0.0], [0.6, 0.17], [0.9, 0.01], [0.9, -0.02], [1.2, 0.75], [1.7, 0.55], [2.3, 0.25], [2.5, 0.18]], "band's_warnings": ["neb_end_point"], "other_bands'_tops_eV": ["0.75", "0.92", "1.09", "1.11", "0.92 (unfinished)", "1.10 (unfinished)"], "moved_with_spin": false, "rise_in_the_cell's_pressure_from_start_to_top_GPa": 0.85}}], "run_times": ["a search for paths on the learned potential PET-MAD-S 1.6 (121 atoms): 4,037 s on 16 vCPUs (AMD EPYC).", "r²SCAN relaxations and elastic bands in our DFT code, for a guest in a void, 15 runs (121 atoms): 30 to 89 s each on one H200.", "searches for saddles and their ends with a learned potential, and not DFT, 7 runs (121 atoms): 30 to 196 s each on one shared H100.", "searches for lower electronic states, and single points in r²SCAN, PBEsol and RPBE, in our DFT code, 10 runs (120 to 121 atoms): 36 to 138 s each on one H200.", "a search for paths on the learned potential PET-MAD-S 1.6, 2 runs (121 atoms): 1,694 to 2,961 s each on 4 vCPUs (AMD EPYC).", "r²SCAN relaxation of an element's crystal in our DFT code (1 atoms): 6 s on 8 vCPUs (AMD EPYC).", "PBEsol relaxation of an element's crystal in our DFT code (1 atoms): 5 s on 8 vCPUs (AMD EPYC).", "RPBE relaxation of an element's crystal in our DFT code (1 atoms): 6 s on 8 vCPUs (AMD EPYC).", "searches for lower electronic states, and single points in r²SCAN, PBEsol and RPBE, in our DFT code (120 atoms): 41 s on one H100."]}